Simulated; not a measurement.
{"formula": "Sr2InAl3", "space_group": "Cm", "property": "electric field gradients and quadrupole couplings", "method": {"name": "r²SCAN", "program": "dft", "known_error": "In our tests on 74 crystals, 83 quadrupole couplings of various elements lay typically 10% from the measured ones, and within 25% four times in five, though small ones can be far off."}, "notes": ["The gradients are for atoms at rest. Vzz is the tensor's principal value of largest size. A coupling is the size of eQVzz/h, for the isotope's tabulated quadrupole moment Q (Stone, IAEA, INDC(NDS)-0833, 2021). A site's number counts its element's sites in the structure's order.", "Spin–orbit coupling is left out, which can move the gradients at and beside In. In our tests it moved some heavy elements' by next to nothing, and Bi's in Bi₂Se₃ by over half."], "caution": "Some of these results are doubtful; see the notes after them.", "structure": {"cell": {"a": 11.321, "b": 4.865, "c": 7.996, "beta": 134.38}, "sites": [["Sr", "2a", 0, 0, 0], ["Sr", "2a", 0.0962, 0, 0.5968], ["In", "2a", 0.3888, 0, 0.5771], ["Al", "2a", 0.388, 0, 0.2001], ["Al", "2a", 0.7017, 0, 0.3827], ["Al", "2a", 0.7169, 0, 0.0422]], "relaxed_in": "r²SCAN", "starting_structure": "a calculated one from the Materials Project"}, "values": {"sites": {"Sr1": {"Vzz_1e21_V_per_m2": 3.22, "asymmetry": 0.12, "isotope": "87Sr", "quadrupole_coupling_size_MHz": 23.7, "highest_NQR_line_MHz": 3.95}, "Sr2": {"Vzz_1e21_V_per_m2": 2.55, "asymmetry": 0.3, "isotope": "87Sr", "quadrupole_coupling_size_MHz": 18.8, "highest_NQR_line_MHz": 3.11}, "In": {"Vzz_1e21_V_per_m2": 3.6, "asymmetry": 0.38, "isotope": "115In", "quadrupole_coupling_size_MHz": 67.2, "highest_NQR_line_MHz": 11.1}, "Al1": {"Vzz_1e21_V_per_m2": 1.02, "asymmetry": 0.66, "Vzz_axis": "along c (towards a neighbouring In)", "isotope": "27Al", "quadrupole_coupling_size_MHz": 3.61, "highest_NQR_line_MHz": 1.01}, "Al2": {"Vzz_1e21_V_per_m2": -0.5, "asymmetry": 0.8, "Vzz_axis": "at 25° to its shortest bond (to Al)", "isotope": "27Al", "quadrupole_coupling_size_MHz": 1.78, "highest_NQR_line_MHz": 0.487}, "Al3": {"Vzz_1e21_V_per_m2": 0.54, "asymmetry": 0.66, "Vzz_axis": "at 75° to its shortest bond (to Al)", "isotope": "27Al", "quadrupole_coupling_size_MHz": 1.93, "highest_NQR_line_MHz": 0.54}}}, "ground_state": {"method": "r²SCAN", "program": "dft", "energy_above_hull_meV_per_atom": 9, "magnetic_order": "none"}, "notes_on_the_results": {"notes": ["By Löwdin's projections, Al1's p orbital along the axis of Vzz holds 0.71 electrons, and the two across it 0.76 each on average; Al2's p orbital along the axis of Vzz holds 0.76 electrons, and the two across it 0.72 each on average; Al3's p orbital along the axis of Vzz holds 0.70 electrons, and the two across it 0.75 each on average. These counts move charge from anions to cations, so they compare only between sites with like neighbours, and to about 0.03 electron. In our tests an imbalance of under 0.2 electron followed the gradient poorly.", "At Sr1, Sr2 and In, a coarser mesh of k-points may change the gradient by up to a quarter, or by 0.04 × 10²¹ V/m² where it is small."]}, "run_times": {"this_property": ["r²SCAN single point with electric field gradients, 2 runs (6 atoms): 13 s (1,215 k-points) and 23 s (2,592 k-points) on 16 vCPUs (AMD EPYC).", "r²SCAN single point (6 atoms, 576 k-points): 34 s on 4 vCPUs (AMD EPYC).", "Together these used 12 vCPU-minutes."]}}